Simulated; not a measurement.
{"formula": "HfAu3", "space_group": "Pmmn", "property": "plasma frequency and Fermi velocity", "method": {"name": "r²SCAN", "program": "The DFT code and BoltzTraP2 26.3.1", "known_error": "In our tests on 28 metals, its plasma frequencies missed the measured ones by 13% in the median and were mostly too high, most of all in the magnets Fe and FeSn, at 1.7 and 2.6 times the measured."}, "notes": ["BoltzTraP2 interpolated the bands from 1600 irreducible k-points. The sums over the Fermi surface are at 300 K, without spin–orbit coupling. The plasma frequency is Drude's, unscreened. All electrons are taken to have one mean free path λ, which isn't calculated. Correlations that make electrons heavier are left out."], "structure": {"origin_choice": 2, "cell": {"a": 4.825, "b": 6.06, "c": 4.915}, "sites": [["Hf", "2a", 0.25, 0.25, 0.1605], ["Au", "2b", 0.25, 0.75, 0.1558], ["Au", "4e", 0.25, 0.5021, 0.6634]], "relaxed_in": "r²SCAN", "starting_structure": "a calculated one from the Materials Project"}, "values": {"plasma_frequency_eV": 4.72, "rms_fermi_velocity_1e5_m_per_s": 6.25, "resistivity_times_mean_free_path_1e-16_ohm_m2": 14.4, "lowest_plasma_frequency_eV": 3.7, "highest_plasma_frequency_eV": 5.72, "resistivity_times_mean_free_path_along_best_axis_1e-16_ohm_m2": 9.81, "resistivity_times_mean_free_path_along_worst_axis_1e-16_ohm_m2": 22.1}, "ground_state": {"method": "r²SCAN", "program": "dft", "energy_above_hull_meV_per_atom": 0, "magnetic_order": "none"}, "notes_on_the_results": {"notes": ["The plasma frequency is 5.72 eV along b, 4.50 along a and 3.70 along c, with a root mean square of 4.72.", "The resistivity times λ is 9.81 × 10⁻¹⁶ Ω m² along b, 16.4 along a and 22.1 along c, with a harmonic mean of 14.4."]}, "run_times": {"this_property": ["r²SCAN single point with band energies (8 atoms, 300 k-points, bands at 96 k-points): 29 s on 4 vCPUs (AMD EPYC).", "r²SCAN single point with band energies, 7 runs (8 atoms, 300 k-points): from 11 s (bands at 244 k-points) to 32 s (bands at 800 k-points) on 16 vCPUs (AMD EPYC), summing to 2.3 min.", "BoltzTraP2, band interpolation and Boltzmann transport, 4 runs (8 atoms, 6 bands): from 5 s (96 irreducible k-points) to 15 s (1,600 irreducible k-points) on 4 vCPUs (Intel Xeon), summing to 33 s.", "Together these used 41 vCPU-minutes."]}}